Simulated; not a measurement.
{"formula": "Y2Te4SO14", "space_group": "P-1", "property": "electric field gradients and quadrupole couplings", "method": {"name": "r²SCAN", "program": "dft", "known_error": "In our tests on 74 crystals, 83 quadrupole couplings of various elements lay typically 10% from the measured ones, and within 25% four times in five, though small ones can be far off."}, "notes": ["The gradients are for atoms at rest. Vzz is the tensor's principal value of largest size. A coupling is the size of eQVzz/h, for the isotope's tabulated quadrupole moment Q (Stone, IAEA, INDC(NDS)-0833, 2021). A site's number counts its element's sites in the structure's order.", "Spin–orbit coupling is left out, which can move the gradients at and beside Te. In our tests it moved some heavy elements' by next to nothing, and Bi's in Bi₂Se₃ by over half.", "The remaining notes are on the crystal's structure and ground state.", "The gap in r²SCAN is typically 20 to 30% too narrow, by our tests."], "values": {"sites": {"Y1": {"Vzz_1e21_V_per_m2": 5.8, "asymmetry": 0.46}, "Y2": {"Vzz_1e21_V_per_m2": -6.76, "asymmetry": 0.41}, "Te1": {"Vzz_1e21_V_per_m2": -54.0, "asymmetry": 0.56}, "Te2": {"Vzz_1e21_V_per_m2": -52.1, "asymmetry": 0.39}, "Te3": {"Vzz_1e21_V_per_m2": -49.1, "asymmetry": 0.26}, "Te4": {"Vzz_1e21_V_per_m2": -52.7, "asymmetry": 0.38}, "S": {"Vzz_1e21_V_per_m2": -1.38, "asymmetry": 0.54, "isotope": "33S", "quadrupole_coupling_size_MHz": 2.32, "highest_NQR_line_MHz": 1.21}, "O1": {"Vzz_1e21_V_per_m2": 11.3, "asymmetry": 0.02, "Vzz_axis": "towards a neighbouring Te", "isotope": "17O", "quadrupole_coupling_size_MHz": 7.02, "highest_NQR_line_MHz": 2.11}, "O2": {"Vzz_1e21_V_per_m2": 14.1, "asymmetry": 0.08, "Vzz_axis": "towards a neighbouring S", "isotope": "17O", "quadrupole_coupling_size_MHz": 8.7, "highest_NQR_line_MHz": 2.61}, "O3": {"Vzz_1e21_V_per_m2": 13.8, "asymmetry": 0.17, "Vzz_axis": "towards a neighbouring S", "isotope": "17O", "quadrupole_coupling_size_MHz": 8.53, "highest_NQR_line_MHz": 2.55}, "O4": {"Vzz_1e21_V_per_m2": 10.9, "asymmetry": 0.12, "Vzz_axis": "towards a neighbouring Te", "isotope": "17O", "quadrupole_coupling_size_MHz": 6.73, "highest_NQR_line_MHz": 2.01}, "O5": {"Vzz_1e21_V_per_m2": 13.2, "asymmetry": 0.14, "Vzz_axis": "towards a neighbouring S", "isotope": "17O", "quadrupole_coupling_size_MHz": 8.19, "highest_NQR_line_MHz": 2.45}, "O6": {"Vzz_1e21_V_per_m2": 10.5, "asymmetry": 0.23, "Vzz_axis": "towards a neighbouring Te", "isotope": "17O", "quadrupole_coupling_size_MHz": 6.51, "highest_NQR_line_MHz": 1.93}, "O7": {"Vzz_1e21_V_per_m2": 10.4, "asymmetry": 0.34, "Vzz_axis": "towards a neighbouring Te", "isotope": "17O", "quadrupole_coupling_size_MHz": 6.44, "highest_NQR_line_MHz": 1.89}, "O8": {"Vzz_1e21_V_per_m2": 11.0, "asymmetry": 0.5, "Vzz_axis": "towards a neighbouring Te", "isotope": "17O", "quadrupole_coupling_size_MHz": 6.8, "highest_NQR_line_MHz": 1.95}, "O9": {"Vzz_1e21_V_per_m2": 13.3, "asymmetry": 0.2, "Vzz_axis": "towards a neighbouring S", "isotope": "17O", "quadrupole_coupling_size_MHz": 8.22, "highest_NQR_line_MHz": 2.44}, "O10": {"Vzz_1e21_V_per_m2": 11.5, "asymmetry": 0.15, "Vzz_axis": "towards a neighbouring Te", "isotope": "17O", "quadrupole_coupling_size_MHz": 7.1, "highest_NQR_line_MHz": 2.12}, "O11": {"Vzz_1e21_V_per_m2": 12.7, "asymmetry": 0.41, "Vzz_axis": "at 26° to its shortest bond (to Te)", "isotope": "17O", "quadrupole_coupling_size_MHz": 7.84, "highest_NQR_line_MHz": 2.28}, "O12": {"Vzz_1e21_V_per_m2": 10.5, "asymmetry": 0.41, "Vzz_axis": "towards a neighbouring Te", "isotope": "17O", "quadrupole_coupling_size_MHz": 6.5, "highest_NQR_line_MHz": 1.89}, "O13": {"Vzz_1e21_V_per_m2": 11.9, "asymmetry": 0.61, "Vzz_axis": "at 16° to its shortest bond (to Te)", "isotope": "17O", "quadrupole_coupling_size_MHz": 7.38, "highest_NQR_line_MHz": 2.08}, "O14": {"Vzz_1e21_V_per_m2": 12.0, "asymmetry": 0.36, "Vzz_axis": "towards a neighbouring Te", "isotope": "17O", "quadrupole_coupling_size_MHz": 7.43, "highest_NQR_line_MHz": 2.17}}}, "structure": {"cell": {"a": 6.834, "b": 9.37, "c": 9.928, "alpha": 90.16, "beta": 72.75, "gamma": 88.7}, "sites": [["Y", "2i", 0.1302, 0.1963, 0.4204], ["Y", "2i", 0.2535, 0.9787, 0.7196], ["Te", "2i", 0.1251, 0.2525, 0.0432], ["Te", "2i", 0.265, 0.897, 0.2145], ["Te", "2i", 0.4274, 0.6364, 0.8576], ["Te", "2i", 0.4435, 0.6958, 0.4586], ["S", "2i", 0.0195, 0.4534, 0.7155], ["O", "2i", 0.0224, 0.9242, 0.3673], ["O", "2i", 0.0256, 0.3797, 0.5827], ["O", "2i", 0.084, 0.4041, 0.2814], ["O", "2i", 0.0842, 0.1225, 0.1941], ["O", "2i", 0.0936, 0.6276, 0.1603], ["O", "2i", 0.1786, 0.114, 0.9047], ["O", "2i", 0.2216, 0.8098, 0.563], ["O", "2i", 0.2262, 0.7815, 0.8811], ["O", "2i", 0.233, 0.4756, 0.7182], ["O", "2i", 0.359, 0.1643, 0.562], ["O", "2i", 0.3942, 0.7342, 0.2794], ["O", "2i", 0.4049, 0.0278, 0.2927], ["O", "2i", 0.4224, 0.2544, 0.0443], ["O", "2i", 0.4382, 0.3177, 0.329]], "relaxed_in": "r²SCAN", "starting_structure": "a calculated one from the Open Quantum Materials Database"}, "ground_state": {"method": "r²SCAN", "program": "dft", "energy_above_hull_meV_per_atom": 0, "magnetic_order": "none"}, "notes_on_the_results": {"notes": ["By Löwdin's projections, O2's p orbital along the axis of Vzz holds 1.45 electrons, and the two across it 1.79 each on average; O3's p orbital along the axis of Vzz holds 1.45 electrons, and the two across it 1.79 each on average; O9's p orbital along the axis of Vzz holds 1.46 electrons, and the two across it 1.79 each on average. These counts move charge from anions to cations, so they compare only between sites with like neighbours, and to about 0.03 electron. In our tests such counts followed large changes of a gradient, but not always those of about 10%."]}, "run_times": {"this_property": ["r²SCAN single point with electric field gradients (42 atoms, 72 k-points): 28 s on 16 vCPUs (AMD EPYC).", "r²SCAN single point (42 atoms, 72 k-points): 51 s on 16 vCPUs (AMD EPYC).", "Together these used 21 vCPU-minutes."]}}